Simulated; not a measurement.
{"title": "Selective deposition: a molecule's loss from a full layer of HBpin [pinacolborane] on bare W(110), by heat", "notation": "A star marks what is bound to the surface. Where an atom or a bond is called the face's, it may be the layer's.", "scope": "Only a few sorts of loss were searched, and “the by-product” is whatever leaves the layer. The molecule's going back as it came isn't among them. What a scission leaves on the metal wasn't followed further. No other isomer of what leaves was searched.", "series": [{"series": "Selective deposition: a molecule's loss from a layer of HBpin [pinacolborane] on each surface, by heat", "what_changes": "the surface"}, {"series": "Selective deposition: a molecule's loss from a layer of each inhibitor on bare W(110), by heat", "what_changes": "the inhibitor"}], "method": {"slab": "The slab was cut from the bulk crystal, with 4 atomic layers. The lowest 2 are held at the bulk's places. Its pattern was then repeated in a wider cell. It carries a layer of BC₆H₁₂O₂ from HBpin, held by B–W, C–W and O–W bonds (HBpin → BC₆H₁₂O₂* + ½ H₂), with 4 in the cell, or 2.7 per nm². Learned potentials proposed that packing, and it's full by our own criterion. For each sort of loss up to three molecules were tried, from the half that the potential finds better held (or the nearest pairs, for a disulfide), and the easiest is given. A weaker one may go sooner, and the last ones later. For this record DFT relaxed all but the 42 held atoms of the slab's 168 (W₈₄B₄C₂₄H₄₈O₈), in a periodic cell of 12.94 by 12.94 Å at 118° (1.48 nm²) that is 27.5 Å high.", "dft": "Plane-wave PAW DFT, with a cutoff of 540 eV (around which the plane waves fade out), a 2×2 mesh of k-points shifted from Γ by 0.5 and 0.5 of a step, Gaussian smearing of 0.2 eV and a dipole correction. Structures were converged on r²SCAN+rVV10's own forces, to 0.03 eV/Å unless a doubt says otherwise, by our optimiser, in which a learned potential only chooses the next point. Each energy is then a single point with a search for lower electronic states, magnetic ones included. The values in optB88-vdW, rev-vdW-DF2 and RPBE are such single points on r²SCAN+rVV10's structures, and not those methods' own minima or saddles. RPBE has no dispersion term, so can put a state that dispersion binds, as it does a large adsorbed molecule, far too high.", "search_for_reactions": "The sorts of reaction were chosen by rule, from the molecule's groups and the face's sites. Each was searched with the potential PET-MAD (PET-MAD-S 1.6, learned from r²SCAN without spin), with D3(BJ) added, from many conformers at a few sites of each kind, by climbing from half-made bonds and by driving them. DFT followed the likeliest paths of the likeliest sorts, going by their tops and by how firmly their products are held. A product is its own path's, and a lower one may lie at another site. A saddle has a negative curvature in DFT, and was followed down on both sides. No barrier was searched for between the layer and a path's own start. A lower path, or another reaction altogether, may exist.", "warnings": "The optimiser's points go through the program's interface for dynamics, which can warn of a trajectory's energy whenever the search jumps to an unrelated structure. A real change of electronic state at a given structure shows against its single point, and is then listed as a doubt.", "states": "All of these are r²SCAN+rVV10's, unless a key names another method. An atom's number is its place in the cell, and a bonded neighbour is any atom within about 1.3 times the sum of the covalent radii, which at a saddle can be a mere contact. Energies count from the surface before the step, with any arriving gas far away. An imaginary wavenumber is from DFT's curvature along a direction that the optimiser's model gave, so its size is a lower limit. The dipole is the whole cell's, and is positive where its positive end is on top. Lists of vibrations hold the other atoms still, and so can give a smaller imaginary one. Positions are those of the molecule and the atoms that hold it, with the vacuum along +z."}, "known_errors": ["This method's transition states missed our check against measurements: r²SCAN+rVV10 put 18 of 19, mostly of small molecules on silicon and metals, lower against the gas than experiments do, and was off by 0.38 eV on average (76% of their mean size, or 3.7 decades in a rate at 250 °C), and rev-vdW-DF2 by 0.30 eV (59%). A second check judged r²SCAN+rVV10's mean errors by pass marks that we fixed beforehand. Its measurements are mostly of small molecules, and its desorptions mostly of weakly bound ones, near 200 K. The 55 free-energy barriers to desorption from metals were 22% off, mostly too high, which passes, but is no better than guessing one value for all (rev-vdW-DF2 was 30% off, mostly too low, and misses). Without Au and Ag r²SCAN+rVV10's error is 32%, which would miss. The 31 on bare oxides and graphite were 18% off, which passes (rev-vdW-DF2 was 29% off, and misses). The 20 prefactors of desorption were 1.5 decades off, mostly too high, which only just passes, but is no better than guessing one value for all. The 16 free-energy barriers to a first reaction on metals were 26% off, mostly too low, which misses (rev-vdW-DF2 was 26% off, mostly too low, and misses). The 14 free-energy barriers to a layer's decomposition on metals were 51% off, mostly too high, which misses, and is no better than guessing one value for all (rev-vdW-DF2 was 50% off, and misses). The worst was four times too high, in a perfect layer that left its fragments no free site, and 3 more layers gave no value. The 10 chances that a precursor reacts at a collision were 4.2 decades off, too high in 8, which misses, and is no better than guessing one value for all (rev-vdW-DF2 was 4.0 decades off, too high in 8, and misses). About half of those references are our estimates from the dose that saturates a face, whereas the calculation is for its best site. The 12 chances that H₂ or CH₄ reacts at a collision with a metal were 1.6 decades off, too high in 12, which passes (rev-vdW-DF2 was 1.0 decades off, too high in 10, and passes). The 43 full layers' densities were 27% off, which misses. On metals the outcome was right for 42 of 43 molecules that react on heating, and 18 of 27 that leave whole, which misses. Another 5 of its slowest cases hadn't ended. No rate was checked for a precursor of Mo, Ru or Hf, on a native oxide, or for any precursor on a layer.", "Outside the rates, energies are electronic ones, extrapolated to no smearing, with no zero-point, thermal or entropy terms and no spin–orbit coupling. They hold for this slab and coverage, and the slab's size wasn't varied for this case.", "The layer is one small, perfect patch, and its neighbours' rearranging adds noise to every energy. A molecule beside a gap, a step or an earlier loss may go much sooner. One that has made further bonds to the face or to its neighbours, which this layer leaves out, may go much later.", "These are calculated steps on ideal slabs, and no forecast of whether or where a film grows, even where the methods agree. A rule that we built on such steps called 22 of 50 published cases of selective deposition rightly (44%), where always saying “no selectivity” gets 25."], "doubts": ["Some of these results are doubtful; see the notes after them."], "reactions": [{"sort": "B–H scission", "equation": "C₆H₁₂BO₂* → H* + C₆H₁₁BO₂*", "reacting_bonds": {"where_the_path's_search_began": "with the H brought to a W atom bonded to one C and ten W, for the second molecule that was tried", "bonds_to_break": ["B106–H107"], "pairs_that_the_search_drew_together": ["H107–W78"]}, "outcome": "One saddle was found on the path.", "values": [{"quantity": "energy of the highest saddle, from the surface before it", "eV": {"r²SCAN+rVV10": 0.44, "optB88-vdW": 0.47, "rev-vdW-DF2": 0.43, "RPBE": 0.44}, "agreement": "The slab's 3 methods with dispersion agree on the sign, and span 0.04 eV, or 9% of r²SCAN+rVV10's value. RPBE, without dispersion, has the same sign as r²SCAN+rVV10."}, {"quantity": "reaction energy with all the products on the surface, from the surface before it", "eV": {"r²SCAN+rVV10": 0.14, "optB88-vdW": 0.18, "rev-vdW-DF2": 0.16, "RPBE": 0.18}, "agreement": "The slab's 3 methods with dispersion agree on the sign, and span 0.04 eV, or 29% of r²SCAN+rVV10's value. RPBE, without dispersion, has the same sign as r²SCAN+rVV10."}], "states": [{"state": "the path's start", "is": "a minimum", "energy_eV": 0.0, "lengths_Å": {"B106–H107": 1.31, "H107–W78": 3.32}}, {"state": "the saddle", "is": "a saddle", "energy_eV": 0.44, "lengths_Å": {"B106–H107": 1.78, "H107–W78": 2.44}, "imaginary_wavenumber_per_cm": 730, "bonded_neighbours_Å": {"W78": "H96 2.08, C89 2.49, 10 W at 2.67 to 3.22", "B106": "O108 1.46, O115 1.46, W83 2.25, W67 2.34", "H107": "W83 1.81"}, "bader_charges_e": {"W78": 0.25, "B106": 1.01, "H107": -0.34}, "work_function_eV": 2.51, "dipole_e_Å": 2.08}, {"state": "the path's end", "is": "a minimum", "energy_eV": 0.14, "lengths_Å": {"B106–H107": 2.71, "H107–W78": 2.03}, "bonded_neighbours_Å": {"W78": "H107 2.03, H96 2.07, C89 2.48, 10 W at 2.67 to 3.23", "B106": "O108 1.45, O115 1.46, W83 2.25, W67 2.35", "H107": "W83 1.88, W78 2.03, W79 2.05"}, "bader_charges_e": {"W78": 0.3, "B106": 0.9, "H107": -0.46}, "work_function_eV": 2.52, "dipole_e_Å": 2.08, "other_bonds_since_the_reactants": "W79–H107 formed"}], "vibrations_at_its_top": {"method": "r²SCAN+rVV10, harmonic, with imaginary wavenumbers written as negative", "moving_atoms": "HB", "zero_point_energy_less_the_reactants_eV": -0.1, "wavenumbers_per_cm": [1702, 836, 769, 526, 505, -728]}, "positions_Å": {"the saddle": "W67 -0.81 11.00 12.61; W78 -3.06 7.05 12.68; W83 -3.25 9.81 12.71; B106 -1.70 9.69 14.34; H107 -3.29 8.89 14.27; O108 -0.98 10.85 14.85; O115 -1.00 8.54 14.89", "the path's end": "W67 -0.80 11.01 12.60; W78 -3.06 7.04 12.68; W79 -5.80 8.76 12.72; W83 -3.26 9.83 12.72; B106 -1.73 9.73 14.35; H107 -4.04 8.47 13.74; O108 -0.97 10.89 14.82; O115 -1.03 8.58 14.92"}}], "rates": {"about": "Rates are by transition-state theory, from each named method's energies on r²SCAN+rVV10's structures, with a value for each temperature. The spread is the range of the methods' logarithms. rev-vdW-DF2 and optB88-vdW are close kin, so their agreement shows little. Gases are ideal, with their translation, rigid rotation, symmetry number and spin. Calculated vibrations are r²SCAN+rVV10's harmonic ones, of the whole molecule and of the surface's light atoms that it engages. A small imaginary one counts as real, and any under 50 cm⁻¹ is raised to that. “At once” marks a constant over kT/h, about 10¹³ s⁻¹, where this theory fails and no spread is given. A reaction's rate is how fast an unreacted site is converted for good, if that were its only reaction. A product can fall back until its by-product leaves, or until a further step uses it up, which is assumed to take a second. Only the time that a site spends unreacted is counted, so a rate can exceed that step's. An H atom that splits off an arriving molecule on a metal is assumed not to return. Tunnelling, other conformers and a weakly bound molecule's free gliding are left out, so the spread isn't the whole error. These are single steps on an ideal face, and not rates of growth.", "celsius": [150, 250, 350, 450], "reactions": [{"equation": "C₆H₁₂BO₂* → H* + C₆H₁₁BO₂*", "note": "By r²SCAN+rVV10 at 150 °C its H could return within a second, so its rate holds only if that H is carried off.", "vibrations": "calculated", "over_its_transition_state": {"log10_prefactor_per_second_at_250_C": 13.5, "arrhenius_activation_energy_eV_at_250_C": {"r²SCAN+rVV10": 0.38, "rev-vdW-DF2": 0.38, "optB88-vdW": 0.41}, "log10_rate_constant_per_second": {"r²SCAN+rVV10": [9.0, 9.8, 10.4, 10.9], "rev-vdW-DF2": [9.0, 9.9, 10.5, 10.9], "optB88-vdW": [8.6, 9.5, 10.2, 10.7], "spread": [0.4, 0.4, 0.3, 0.2]}}, "log10_reverse_rate_constant_per_second": {"r²SCAN+rVV10": [10.0, 10.6, 11.1, 11.4], "rev-vdW-DF2": [10.2, 10.8, 11.2, 11.5], "optB88-vdW": [10.1, 10.7, 11.2, 11.5], "spread": [0.2, 0.2, 0.1, 0.1]}, "log10_rate_per_site_per_second": {"r²SCAN+rVV10": [9.0, 9.8, 10.4, 10.9], "rev-vdW-DF2": [9.0, 9.9, 10.4, 10.9], "optB88-vdW": [8.6, 9.5, 10.2, 10.7], "spread": [0.4, 0.4, 0.2, 0.2]}}]}, "notes_on_the_results": {"doubts": ["In C₆H₁₂BO₂* → H* + C₆H₁₁BO₂* nothing was followed to the gas. Its products lie where the path ended, which may be far above their lowest places. So the molecule may decompose nearly as fast as it crosses that top.", "These values are of a less likely isomer than the layer that was calculated later, which is a layer of BC₆H₁₂O₂ from HBpin, held by B–W and O–W bonds, with 4 in the cell."]}, "run_times": ["r²SCAN+rVV10 relaxation, with the learned potential PET-MAD choosing the steps (168 atoms): 239 s on 16 vCPUs (Intel Xeon).", "r²SCAN+rVV10 single point, with a search for lower electronic states, 4 runs (168 atoms): 1,016 to 3,049 s each on 16 vCPUs (AMD EPYC, Intel Xeon).", "search for the step's paths with the learned potential PET-MAD and D3(BJ) (168 atoms): 1,951 s on 32 vCPUs (AMD EPYC).", "r²SCAN+rVV10 search for saddles and their ends in the DFT code, with the learned potential PET-MAD choosing the steps (168 atoms): 3,235 s on 16 vCPUs (AMD EPYC).", "rev-vdW-DF2 single point, with a search for lower electronic states (168 atoms): 705 s on 16 vCPUs (AMD EPYC).", "optB88-vdW single point, with a search for lower electronic states (168 atoms): 552 s on 16 vCPUs (AMD EPYC).", "RPBE single point, with a search for lower electronic states (168 atoms): 592 s on 16 vCPUs (Intel Xeon).", "rev-vdW-DF2 single points on 2 structures in the DFT code, with a search for lower electronic states (168 atoms): 2,470 s on 16 vCPUs (Intel Xeon).", "optB88-vdW single points on 2 structures in the DFT code, with a search for lower electronic states (168 atoms): 1,956 s on 16 vCPUs (AMD EPYC).", "RPBE single points on 2 structures in the DFT code, with a search for lower electronic states (168 atoms): 2,952 s on 16 vCPUs (Intel Xeon).", "r²SCAN+rVV10 force constants by finite differences in the DFT code, 3 runs (168 atoms): 1,247 to 1,872 s each on 16 vCPUs (Intel Xeon)."]}